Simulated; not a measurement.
{"step": "TiF4* + SiH3* → TiF3* + SiH3F*", "face": "C49-TiSi₂(021)", "about": "Part of a network of reactions for the thermal atomic layer deposition of TiSi2 on itself. The slab was cut from the crystal at rev-vdW-DF2's lattice (a = 3.537, b = 13.585, c = 3.572 Å), and is 8.6 Å thick, with its lowest 56% of atoms held and Si outermost. In rev-vdW-DF2 it had the lowest surface energy, by only 0.1%, of 34 endings of 9 low-index faces that aren't polar, each in its smallest cell, at chemical potentials midway between those of the film's equilibria with its two neighbouring solids. In rev-vdW-DF2's tests of this slab with Cl, CO and an adatom, a finer k-mesh than the energies' moved an energy of adsorption by up to 0.010 eV (0.7%), a wider cell (where the site was the same) by 0.01 eV (0.8%), and more held layers by 0.04 eV (3.3%), where the percentages are of those energies' mean size. By rev-vdW-DF2's static energies this ending would take up more Si even at the film's Si-poor limit, so a lone fragment here binds to a face that would probably be partly covered. The solid TiSi2 of a cycle's reactions is the usual form, against which this one's static energy is -0.015 eV an atom in rev-vdW-DF2. The film is taken to be this form of the crystal, though it may grow in another, or be amorphous.", "method": "Plane-wave PAW DFT in our DFT code. rev-vdW-DF2 made the structures and vibrations, from starts that learned potentials proposed, and r²SCAN+rVV10, optB88-vdW and RPBE are single points on those structures. optB88-vdW is close kin to rev-vdW-DF2, so their agreement shows little, and RPBE has no dispersion, so it binds large fragments too weakly. A star marks what is adsorbed. Each fragment is alone in its cell on a clean face, where a film that grows is crowded and rough. Energies are electronic, with no zero-point energy unless they say so. The slab is Ti30Si60, with its lowest 50 atoms held, in a cell of 1.36 nm² by 27.5 Å, with a dipole correction. Its k-mesh is 2×2 shifted for structures and 3×3 for energies, which are extrapolated from a Gaussian smearing of 0.2 eV. Each energy had a search for lower electronic states. rev-vdW-DF2's also tested for a magnet, and the other methods have spin only where it found one. Wavenumbers are with the slab held still, so by the reduced mass the stretch of a bond to one of its atoms is too low, by up to about half where that atom is much the lighter. Reactants and products are each at their lowest found, and apart, from runs that aren't among those timed here. For a metal complex that any cycle doses, a whole silane, H2, O2, O3 and N2O, that is only among the forms in which it lands from the gas. Atoms count as bonded within 1.22 times the sum of their covalent radii plus 0.1 Å, and hollows of different stacking aren't told apart.", "search": "The learned potential PET-MAD began 36 scans and 80 guesses with the bonds half made, and refined the lowest, which it also tried at 24 other places. Another learned potential climbed from 32 copies of the lowest tops. DFT tried 1 of the lowest paths, and a lower one may exist. Moves between sites and conformers are taken to be faster than the step. One calculator jumped between all these structures, which is the likely cause of any warning on its trajectory's energy.", "known_errors": ["Against 15 barriers of small molecules on Ru, Rh, Ir and NiAl, derived from measurements (three are those of functionals that match molecular beams, one of them RPBE), the mean absolute error was 0.41 eV (46% of the mean size) in rev-vdW-DF2, 0.50 (55%) in r²SCAN+rVV10, 0.35 (39%) in optB88-vdW and 0.16 (18%) in RPBE. On average rev-vdW-DF2 put the 7 from the gas 0.56 eV (77%) too low, the 5 splittings on the surface 0.29 eV (31%) too low and the 3 recombinations 0.28 eV (22%) too high. In rev-vdW-DF2, 29 differences between them of over 0.2 eV (0.87 on average) were 58% off, and 86% had the right sign. So rev-vdW-DF2 missed our pass mark (0.2 eV and 25%, with differences under 50% off and 85% right in sign). RPBE met it. Trends between faces are barely tested. No measured case had a halogen, a precursor or a large ligand, or was on Mo or a silicide.", "In all 26 whole reactions that were checked against tabulated enthalpies (of metal halides, carbonyls and RuO₄), all four methods put the way from the gaseous precursor to the film too far uphill, by a mean 1.6 to 1.9 eV a molecule (47% to 57% of the mean size). Their spread doesn't show this error, and how it's shared among the steps is unknown.", "A random 162 steps were searched again on PET-MAD alone, about three times as hard and from another seed. In rev-vdW-DF2 its top was over 0.1 eV lower (about 14% of a typical barrier) in 24, and that much higher in 11. Only 10 of the lower ones were converged saddles that lead to the products, and those were at most 0.5 eV lower.", "As a test of the program alone, VASP made r²SCAN+rVV10 single points on the same structures for 1099 steps of smaller fragments without spin. Its barriers differed from our DFT code's by a mean 0.004 eV (0.6% of their mean size), and by at most 0.03."], "outcome": "On the lowest proposed path DFT couldn't converge this step's saddle, so the barrier is only an estimate, which may be too high or too low. The top is no stationary point: DFT relaxed it with its reacting coordinates held where PET-MAD's path was highest, and with springs on any other bond within the adsorbate that was about to part. Its distances from the slab were held too, as a first relaxation slid away from that point or was otherwise unsound. ", "reaction_energy_eV": {"rev-vdW-DF2": -0.11, "r²SCAN+rVV10": -0.24, "optB88-vdW": -0.14, "RPBE": 0.52, "range": "0.76 eV, 301% of their mean size (0.13 eV without RPBE)", "signs": "differ, but only by RPBE's"}, "in_rev-vdW-DF2": {"apart": {"TiF4*": "no bond to the slab", "SiH3*": "Si to 1 Si and 1 Ti; H to 1 Ti", "TiF3*": "Ti to 3 Si and 2 Ti; F to 1 Ti (×2)", "SiH3F*": "Si to 1 Si and 1 Ti; H to 1 Ti"}, "at_the_top": {"bonds_to_the_slab_Å": {"Ti1–Si(s)": [2.62], "Si6–Si(s)": [2.4], "Si6–Ti(s)": [2.96], "H7–Ti(s)": [1.82]}, "own_bonds_Å": {"Ti1–F2": 1.78, "Ti1–F3": 2.2, "Ti1–F4": 1.77, "Ti1–F5": 1.78, "F3–Si6": 1.74, "Si6–H7": 1.7, "Si6–H8": 1.49, "Si6–H9": 1.49}, "bader_charge_e": -0.17, "bader_charges_e": {"Ti1": 2.12, "F2": -0.62, "F3": -0.87, "F4": -0.6, "F5": -0.61, "Si6": 2.27, "H7": -0.59, "H8": -0.64, "H9": -0.63}, "work_function_eV": {"clean": 4.95, "with_it": 5.41}, "d_band_centre_of_the_bonded_atoms_when_clean_eV": 1.01, "largest_move_of_a_slab_atom_Å": 0.19, "wavenumbers_cm-1": "13 44 55 78 89 101 121 136 174 186 229 235 259 268 395 534 594 657 681 732 761 829 975 1069 1528 2151 2169"}}, "notes": ["TiF4* is taken as it lands from the gas, with no full bond from its Ti to the slab. A form with one may be much lower, and may be the one in which it lands on another face.", "SiH3F* is taken as it lands from the gas, with no full bond from its Si to the slab. A form with one may be much lower, and may be the one in which it lands on another face.", "Past the top further bonds part, to give TiF3* + SiH2F* + H*, so the path doesn't end at the equation's products, and any backward rate follows only from detailed balance."], "doubts": ["Some of these results are doubtful; see the notes after them."], "notes_on_the_results": {"doubts": ["TiF3* moves an atom of the slab by 1.23 Å, so it doesn't simply lie on the face as that was cut."]}, "run_times": ["a search for a fragment's poses with the learned potential PET-MAD (95 atoms): 435 s on 16 vCPUs (AMD EPYC).", "a search for a step's saddles with the learned potential PET-MAD (99 atoms): 4,880 s on 16 vCPUs (Intel Xeon).", "rev-vdW-DF2 search for a saddle and its ends in our DFT code, with the learned potential PET-MAD choosing the steps (99 atoms): 3,796 s on 16 vCPUs (AMD EPYC).", "rev-vdW-DF2 relaxation of a slab in our DFT code (90 atoms): 52 s on 16 vCPUs (Intel Xeon).", "rev-vdW-DF2 single point on a slab in our DFT code, with a search for lower electronic states, 3 runs (90 to 99 atoms): 22 to 345 s each on 16 vCPUs (AMD EPYC).", "r²SCAN+rVV10 single point on a slab in our DFT code, with a search for lower electronic states, 2 runs (90 to 99 atoms): 124 to 169 s each on 16 vCPUs (AMD EPYC).", "optB88-vdW single point on a slab in our DFT code, with a search for lower electronic states, 2 runs (90 to 99 atoms): 68 to 71 s each on 16 vCPUs (Intel Xeon).", "RPBE single point on a slab in our DFT code, with a search for lower electronic states, 2 runs (90 to 99 atoms): 38 to 118 s each on 16 vCPUs (AMD EPYC, Intel Xeon).", "searches for saddles and their ends with a learned potential, and not DFT (99 atoms): 36 s on one shared H100.", "rev-vdW-DF2 relaxation of a held top in our DFT code, with the learned potential PET-MAD choosing the steps (99 atoms): 100 s on 16 vCPUs (AMD EPYC).", "rev-vdW-DF2 force constants of an adsorbate by finite differences in our DFT code, 2 runs (99 atoms): 369 to 1,105 s each on 16 vCPUs (AMD EPYC, Intel Xeon)."]}